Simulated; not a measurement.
{"formula": "C17H16O4S2", "space_group": "C2/c", "property": "spin–orbit splittings at the band edges", "method": {"name": "r²SCAN with spin–orbit coupling", "program": "dft", "known_error": "In our tests on 11 semiconductors with no atom heavier than tellurium, r²SCAN's split-off energies were typically 5% under the measured ones (in Carrier and Wei, arXiv:cond-mat/0403409), while its gaps are usually too narrow, and its spin splittings have had only one test against measurement (Sakano et al., arXiv:1205.3005)."}, "notes": ["The bands, and so the gap, were made self-consistent with spin–orbit coupling, with no atom moved.", "The crystal has an inversion, which with time reversal keeps every level twofold, so no band's spins are split.", "Coordinates of k are in the reciprocal axes of the conventional cell.", "The remaining notes are on the crystal's structure and ground state.", "In a crystal of molecules, the gap in r²SCAN+rVV10 was typically 35 to 45% narrower than by G₀W₀ in our tests."], "values": {"r²SCAN_gap_without_the_coupling_eV": 2.93, "r²SCAN_gap_with_the_coupling_eV": 2.93, "valence_top_at": "Γ", "conduction_bottom_at": "near k = (0, 0.46, 0.02)", "valence_spin_splitting_meV": 0, "valence_spin_splitting_coefficient_α_eV_Å": 0, "conduction_spin_splitting_meV": 0, "conduction_spin_splitting_coefficient_α_eV_Å": 0}, "structure": {"cell": {"a": 15.361, "b": 11.759, "c": 8.66, "beta": 105.41}, "sites": [["C", "4e", 0, 0.0784, 0.25], ["C", "8f", 0.042, 0.1956, 0.9976], ["C", "8f", 0.0524, 0.304, 0.9582], ["C", "8f", 0.1162, 0.3463, 0.8751], ["C", "8f", 0.1174, 0.4633, 0.8443], ["C", "8f", 0.1743, 0.2748, 0.8191], ["C", "8f", 0.1747, 0.4923, 0.26], ["C", "8f", 0.2308, 0.3192, 0.7334], ["C", "8f", 0.2311, 0.4356, 0.7037], ["H", "8f", 0.0072, 0.3667, 0.9872], ["H", "8f", 0.0532, 0.0247, 0.2263], ["H", "8f", 0.0818, 0.1237, 0.9774], ["H", "8f", 0.0731, 0.4802, 0.387], ["H", "8f", 0.1737, 0.1838, 0.8388], ["H", "8f", 0.1742, 0.4017, 0.2376], ["H", "8f", 0.226, 0.0309, 0.3669], ["H", "8f", 0.2265, 0.2363, 0.3141], ["O", "8f", 0.0923, 0.2581, 0.3887], ["O", "8f", 0.1022, 0.0743, 0.536], ["S", "8f", 0.0485, 0.1581, 0.4284]], "relaxed_in": "r²SCAN+rVV10", "starting_structure": "a measured one from the Crystallography Open Database"}, "ground_state": {"method": "r²SCAN+rVV10", "program": "dft", "energy_above_hull_meV_per_atom": 240, "magnetic_order": "none"}, "notes_on_the_results": {"notes": ["Without the coupling, neither edge is a threefold level that lies clear of the other bands, so no split-off energy is given."]}, "run_times": {"this_property": ["r²SCAN single point, 2 runs (78 atoms): 7 s (12 k-points) and 18 s (60 k-points) on 16 vCPUs (AMD EPYC).", "r²SCAN single point with band energies, 3 runs (78 atoms, 12 k-points): from 15 s (bands at 15 k-points) to 38 s (bands at 45 k-points) on 16 vCPUs (AMD EPYC), summing to 80 s.", "r²SCAN+SOC single point with band energies (78 atoms, 12 k-points, with a search for the band edges over many further k-points): 28 s on 16 vCPUs (AMD EPYC).", "Together these used 35 vCPU-minutes."]}}